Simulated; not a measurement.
{"formula": "HfZr2N3", "space_group": "P-3m1", "property": "electric field gradients and quadrupole couplings", "method": {"name": "r²SCAN", "program": "dft", "known_error": "In our tests on 74 crystals, 83 quadrupole couplings of various elements lay typically 10% from the measured ones, and within 25% four times in five, though small ones can be far off."}, "notes": ["The gradients are for atoms at rest. Vzz is the tensor's principal value of largest size. A coupling is the size of eQVzz/h, for the isotope's tabulated quadrupole moment Q (Stone, IAEA, INDC(NDS)-0833, 2021). A site's number counts its element's sites in the structure's order.", "Spin–orbit coupling is left out, which can move the gradients at and beside Hf. In our tests it moved some heavy elements' by next to nothing, and Bi's in Bi₂Se₃ by over half."], "caution": "Some of these results are doubtful; see the notes after them.", "values": {"sites": {"Hf": {"Vzz_1e21_V_per_m2": 2.02, "asymmetry": 0.0, "isotope": "177Hf", "quadrupole_coupling_size_MHz": 164, "highest_NQR_line_MHz": 35.2}, "Zr": {"Vzz_1e21_V_per_m2": -0.4, "asymmetry": 0.0, "isotope": "91Zr", "quadrupole_coupling_size_MHz": 1.72, "highest_NQR_line_MHz": 0.515}, "N1": {"Vzz_1e21_V_per_m2": 0.26, "asymmetry": 0.0, "Vzz_axis": "along c", "isotope": "14N", "quadrupole_coupling_size_MHz": 0.13, "highest_NQR_line_MHz": 0.097}, "N2": {"Vzz_1e21_V_per_m2": -0.15, "asymmetry": 0.0, "Vzz_axis": "along c", "isotope": "14N", "quadrupole_coupling_size_MHz": 0.074, "highest_NQR_line_MHz": 0.055}}}, "structure": {"cell": {"a": 3.227, "c": 7.921}, "sites": [["Hf", "1a", 0, 0, 0], ["Zr", "2d", "1/3", "2/3", 0.3346], ["N", "1b", 0, 0, 0.5], ["N", "2d", "1/3", "2/3", 0.8406]], "relaxed_in": "r²SCAN", "starting_structure": "a calculated one from the Open Quantum Materials Database"}, "ground_state": {"method": "r²SCAN", "program": "dft", "energy_above_hull_meV_per_atom": 40, "magnetic_order": "none"}, "notes_on_the_results": {"notes": ["At N1, a coarser mesh of k-points changes the gradient by 6%.", "At N2, a coarser mesh of k-points changes the gradient by 9%.", "By Löwdin's projections, N1's p orbital along the axis of Vzz holds 1.41 electrons, and the two across it 1.42 each on average; N2's p orbital along the axis of Vzz holds 1.43 electrons, and the two across it 1.42 each on average. These counts move charge from anions to cations, so they compare only between sites with like neighbours, and to about 0.03 electron. In our tests an imbalance of under 0.2 electron followed the gradient poorly.", "At Hf and Zr, a coarser mesh of k-points may change the gradient by up to a quarter, or by 0.04 × 10²¹ V/m² where it is small."]}, "run_times": {"this_property": ["r²SCAN single point with electric field gradients (6 atoms, 6,561 k-points): 7 s on 16 vCPUs (AMD EPYC).", "r²SCAN single point with electric field gradients (6 atoms, 3,087 k-points): 30 s on 4 vCPUs (Intel Xeon).", "r²SCAN single point (6 atoms, 1,125 k-points): 10 s on 4 vCPUs (AMD EPYC).", "Together these used 4.5 vCPU-minutes."]}}